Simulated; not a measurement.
{"series": "Ions by the loss of SH from MCp2(SH), in the gas", "what_changes": "the central atom, M", "about": "These values are gathered from the members' own records, and the series may have further members that aren't given here. A pair of members is compared in the methods that have both. The methods disagree on it if two put it in opposite orders, each by more than any stated margin, and it's otherwise too close to tell if one is within that margin. Signs are counted likewise. A percentage is null where the mean size is within the margin. Agreement between methods doesn't show that they're right.", "quantities": [{"quantity": "the threshold at 0 K of dissociative attachment, with the electron on what is lost, in eV", "methods_and_checks": ["A threshold is the least energy that an electron has to bring for the parts at rest, with no barrier or resonance calculated, and a negative one means that the step gives out energy. Single points in PySCF, in a triple-zeta basis with diffuse functions (quadruple zeta for CCSD(T)), on ωB97X-D3(BJ) structures, with a shared spin–orbit shift and, unless the value is vertical, zero-point energy. A member may never have been made. Each ion has the lowest form that any start reached. Other isomers weren't searched for, and may lie lower. Thresholds of attachment aren't checked against measurements."], "members": [{"member": "e⁻ + ScCp2(SH) → ScCp2 + SH⁻", "ωB97M-V": 1.52, "PBE0-D3(BJ)": 1.59, "r²SCAN-D4": 1.63, "B2GP-PLYP-D3(BJ)": 1.83}, {"member": "e⁻ + YCp2(SH) → YCp2 + SH⁻", "ωB97M-V": 2.07, "PBE0-D3(BJ)": 2.03, "r²SCAN-D4": 2.0, "B2GP-PLYP-D3(BJ)": 2.16}, {"member": "e⁻ + LaCp2(SH) → LaCp2 + SH⁻", "ωB97M-V": 1.88, "PBE0-D3(BJ)": 1.78, "r²SCAN-D4": 1.7, "B2GP-PLYP-D3(BJ)": 1.93}], "agreement": {"margin": 0.05, "all methods": {"on_each_member's_sign": {"agree": 3, "disagree": 0}, "on_each_pair's_order": {"agree": 3, "disagree": 0}}, "PBE0-D3(BJ) against ωB97M-V": {"on_each_member's_sign": {"agree": 3, "disagree": 0}, "on_each_pair's_order": {"agree": 3, "disagree": 0}, "mean_difference": -0.0233, "mean_absolute_difference_as_percent_of_the_mean_size": 3.8, "mean_absolute_difference_in_changes_between_members_as_percent_of_their_mean_size": 30.9}, "r²SCAN-D4 against ωB97M-V": {"on_each_member's_sign": {"agree": 3, "disagree": 0}, "on_each_pair's_order": {"agree": 3, "disagree": 0}, "mean_difference": -0.0467, "mean_absolute_difference_as_percent_of_the_mean_size": 6.6, "mean_absolute_difference_in_changes_between_members_as_percent_of_their_mean_size": 52.7}, "B2GP-PLYP-D3(BJ) against ωB97M-V": {"on_each_member's_sign": {"agree": 3, "disagree": 0}, "on_each_pair's_order": {"agree": 3, "disagree": 0}, "mean_difference": 0.15, "mean_absolute_difference_as_percent_of_the_mean_size": 8.2, "mean_absolute_difference_in_changes_between_members_as_percent_of_their_mean_size": 47.3}}}, {"quantity": "the threshold at 0 K of dissociative ionisation, in eV", "methods_and_checks": ["A threshold is the least energy that an electron has to bring for the parts at rest, with no barrier or resonance calculated, and a negative one means that the step gives out energy. Single points in PySCF, in a triple-zeta basis with diffuse functions (quadruple zeta for CCSD(T)), on ωB97X-D3(BJ) structures, with a shared spin–orbit shift and, unless the value is vertical, zero-point energy. A member may never have been made. Each ion has the lowest form that any start reached. Other isomers weren't searched for, and may lie lower. The check that follows covers only the members that are marked as within it. On 16 measured thresholds of dissociative ionisation (of halomethanes, three hydrides and three carbonyls), ωB97M-V is off by a mean of 0.25 eV (2.1%), which passes the limit of 3% that was set beforehand, as do its trends."], "members": [{"member": "e⁻ + ScCp2(SH) → ScCp2⁺ + SH + 2 e⁻", "ωB97M-V": 8.97, "PBE0-D3(BJ)": 8.94, "r²SCAN-D4": 9.01, "B2GP-PLYP-D3(BJ)": 9.05}, {"member": "e⁻ + YCp2(SH) → YCp2⁺ + SH + 2 e⁻", "ωB97M-V": 9.01, "PBE0-D3(BJ)": 8.94, "r²SCAN-D4": 8.99, "B2GP-PLYP-D3(BJ)": 9.06}, {"member": "e⁻ + LaCp2(SH) → LaCp2⁺ + SH + 2 e⁻", "ωB97M-V": 8.67, "PBE0-D3(BJ)": 8.59, "r²SCAN-D4": 8.63, "B2GP-PLYP-D3(BJ)": 8.71}], "agreement": {"margin": 0.05, "all methods": {"on_each_member's_sign": {"agree": 3, "disagree": 0}, "on_each_pair's_order": {"agree": 2, "disagree": 0, "too_close_to_tell": 1}}, "PBE0-D3(BJ) against ωB97M-V": {"on_each_member's_sign": {"agree": 3, "disagree": 0}, "on_each_pair's_order": {"agree": 2, "disagree": 0, "too_close_to_tell": 1}, "mean_difference": -0.06, "mean_absolute_difference_as_percent_of_the_mean_size": 0.7, "mean_absolute_difference_in_changes_between_members_as_percent_of_their_mean_size": 14.7}, "r²SCAN-D4 against ωB97M-V": {"on_each_member's_sign": {"agree": 3, "disagree": 0}, "on_each_pair's_order": {"agree": 2, "disagree": 0, "too_close_to_tell": 1}, "mean_difference": -0.00667, "mean_absolute_difference_as_percent_of_the_mean_size": 0.4, "mean_absolute_difference_in_changes_between_members_as_percent_of_their_mean_size": 23.5}, "B2GP-PLYP-D3(BJ) against ωB97M-V": {"on_each_member's_sign": {"agree": 3, "disagree": 0}, "on_each_pair's_order": {"agree": 2, "disagree": 0, "too_close_to_tell": 1}, "mean_difference": 0.0567, "mean_absolute_difference_as_percent_of_the_mean_size": 0.6, "mean_absolute_difference_in_changes_between_members_as_percent_of_their_mean_size": 11.8}}}, {"quantity": "the threshold at 0 K of dissociative attachment, with the electron on what remains, in eV", "methods_and_checks": ["A threshold is the least energy that an electron has to bring for the parts at rest, with no barrier or resonance calculated, and a negative one means that the step gives out energy. Single points in PySCF, in a triple-zeta basis with diffuse functions (quadruple zeta for CCSD(T)), on ωB97X-D3(BJ) structures, with a shared spin–orbit shift and, unless the value is vertical, zero-point energy. A member may never have been made. Each ion has the lowest form that any start reached. Other isomers weren't searched for, and may lie lower. Thresholds of attachment aren't checked against measurements."], "members": [{"member": "e⁻ + ScCp2(SH) → ScCp2⁻ + SH", "note": "The singlet of ScCp2⁻ lies too close to its triplet to be sure of its spin.", "ωB97M-V": 3.94, "PBE0-D3(BJ)": 3.7, "r²SCAN-D4": 3.61, "B2GP-PLYP-D3(BJ)": 4.07}, {"member": "e⁻ + YCp2(SH) → YCp2⁻ + SH", "note": "In ωB97M-V, YCp2⁻ is a mixture of spins (⟨S²⟩ is 0.22, against 0.00 for a pure singlet), and no energy is corrected for that.", "ωB97M-V": 4.03, "PBE0-D3(BJ)": 3.83, "r²SCAN-D4": 3.73, "B2GP-PLYP-D3(BJ)": 4.02}, {"member": "e⁻ + LaCp2(SH) → LaCp2⁻ + SH", "note": "The triplet of LaCp2⁻ lies too close to its singlet to be sure of its spin. In ωB97M-V, LaCp2⁻ is a mixture of spins (⟨S²⟩ is 0.59, against 0.00 for a pure singlet), and no energy is corrected for that.", "ωB97M-V": 3.76, "PBE0-D3(BJ)": 3.5, "r²SCAN-D4": 3.4, "B2GP-PLYP-D3(BJ)": 3.67}], "agreement": {"margin": 0.05, "all methods": {"on_each_member's_sign": {"agree": 3, "disagree": 0}, "on_each_pair's_order": {"agree": 2, "disagree": 0, "too_close_to_tell": 1}}, "PBE0-D3(BJ) against ωB97M-V": {"on_each_member's_sign": {"agree": 3, "disagree": 0}, "on_each_pair's_order": {"agree": 3, "disagree": 0}, "mean_difference": -0.233, "mean_absolute_difference_as_percent_of_the_mean_size": 6.0, "mean_absolute_difference_in_changes_between_members_as_percent_of_their_mean_size": 22.2}, "r²SCAN-D4 against ωB97M-V": {"on_each_member's_sign": {"agree": 3, "disagree": 0}, "on_each_pair's_order": {"agree": 3, "disagree": 0}, "mean_difference": -0.33, "mean_absolute_difference_as_percent_of_the_mean_size": 8.4, "mean_absolute_difference_in_changes_between_members_as_percent_of_their_mean_size": 22.2}, "B2GP-PLYP-D3(BJ) against ωB97M-V": {"on_each_member's_sign": {"agree": 3, "disagree": 0}, "on_each_pair's_order": {"agree": 2, "disagree": 0, "too_close_to_tell": 1}, "mean_difference": 0.01, "mean_absolute_difference_as_percent_of_the_mean_size": 2.0, "mean_absolute_difference_in_changes_between_members_as_percent_of_their_mean_size": 81.5}}}]}